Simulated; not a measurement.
{"formula": "AgRuF5", "space_group": "C2/c", "property": "electronic permittivity and Born charges", "method": {"name": "HSE06 perturbation theory, with the ions held, on the structure from r²SCAN, in its magnetic order and averaged over that order's domains", "program": "dft", "known_error": "In our tests of HSE06 on 15 magnetic insulators, beside four in which it gave no value or didn't finish, the electronic permittivity was typically 6% from the measured one, and no crystal's mean error was much over 10%, except in two compounds of Eu, whose values were 20 and 51% too high, but no tested crystal had a moment on a 4d or 5d metal."}, "notes": ["The indices and the reflectance, at normal incidence, hold well below the gap and above the vibrations, and the polarisability is by Clausius and Mossotti's relation. A single permittivity is a mean over directions, and the single index and the reflectance follow from the mean electronic permittivity. The principal indices are listed lowest first, and the birefringence is their spread.", "Tensors have x along a and y in the plane of a and b, and a Born tensor is that of the atom at its site's listed position, with a row for each direction of the field. An element's sites are numbered in the structure's order.", "The structure's stability wasn't tested in HSE06.", "The remaining notes are on the crystal's structure and ground state.", "r²SCAN can choose the wrong magnetic order, or give one to a crystal that really has none."], "caution": "Some of these results are doubtful; see the notes after them.", "values": {"electronic_permittivity": 2.81, "refractive_index": 1.68, "principal_refractive_indices": [1.616, 1.68, 1.734], "birefringence": 0.118, "reflectance_below_the_gap": 0.064, "electronic_polarisability_Å3_per_formula_unit": 10.1, "electronic_permittivity_tensor": [[2.83, 0, -0.03], [0, 2.61, 0], [-0.03, 0, 3.0]], "born_charges_e": [{"site": "Ag", "mean": 1.39, "tensor": [[1.39, 0, -0.23], [0, 1.32, 0], [-0.17, 0, 1.47]]}, {"site": "Ru", "mean": 4.05, "tensor": [[4.2, 0.24, -0.02], [0.49, 3.53, 0.37], [-0.2, -0.02, 4.42]]}, {"site": "F1", "mean": -1.06, "tensor": [[-1.46, 0, -1.11], [0, -0.32, 0], [-1.08, 0, -1.42]]}, {"site": "F2", "mean": -1.12, "tensor": [[-1.13, -0.8, 0.15], [-0.71, -1.64, 0], [0.1, -0.06, -0.59]]}, {"site": "F3", "mean": -1.07, "tensor": [[-0.94, 0.13, 0.53], [0.15, -0.62, -0.49], [0.63, -0.45, -1.65]]}]}, "structure": {"cell": {"a": 8.91, "b": 10.148, "c": 6.214, "beta": 126.91}, "sites": [["Ag", "4e", 0, 0.1121, 0.25], ["Ru", "4c", 0.25, 0.25, 0], ["F", "4e", 0, 0.6672, 0.25], ["F", "8f", 0.1433, 0.0895, 0.0247], ["F", "8f", 0.256, 0.3084, 0.2925]], "relaxed_in": "r²SCAN", "starting_structure": "a guess, made by putting other elements into another crystal's structure, and relaxing or resizing it with learned potentials"}, "ground_state": {"method": "r²SCAN", "program": "dft", "energy_above_hull_meV_per_atom": 0, "magnetic_order": "antiferromagnetic"}, "notes_on_the_results": {"notes": ["Where the gap without exact exchange is narrow or closed, as it is here, HSE06's electronic permittivity can be far off.", "The remaining notes are on the crystal's structure and ground state.", "An estimate puts this formula's other structure higher. It rests on a stored DFT result in the DFT code's r²SCAN+rVV10, shifted by a fit to the scale of the DFT code's r²SCAN. Only the shift depends on a structure that a learned potential relaxed.", "Without a U, the gap in r²SCAN of a compound with moments on an open d shell can be several times too narrow.", "The ground state leaves out spin–orbit coupling, which is strong on Ru, and can change or remove the moments, and with them the order and any gap."]}, "run_times": {"this_property": ["HSE06 single point (28 atoms, 18 k-points, spin-polarised): 1.9 min on 16 vCPUs (Intel Xeon).", "HSE06 DFPT permittivity and Born charges with their ground state (28 atoms, 18 k-points, further k-points of its own for the field's response, spin-polarised): 29 min on 32 vCPUs (Intel Xeon).", "Together these used 16 vCPU-hours."]}}